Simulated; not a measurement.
{"defect": "a vacancy of O", "passivant": "2 F", "place": "0.3 Å into the amorphous HfO₂ from interface 1, amorphous HfO₂ under amorphous SiO₂", "stack": "amorphous HfO₂ on amorphous SiO₂", "series": ["the passivants of one O vacancy (at O71, a vacancy of O) in a stack of amorphous HfO₂ on amorphous SiO₂, by the passivant", "2 F at the O vacancy of amorphous SiO₂ in a stack of amorphous HfO₂ on amorphous SiO₂, by its depth at interface 1, amorphous HfO₂ under amorphous SiO₂", "2 F, at the vacancy that O71 leaves in a stack of amorphous HfO₂ on amorphous SiO₂, and in stacks of the same bonding, by the share of Zr among Hf and Zr"], "model": "The clean cell has 225 atoms and is 11.0 × 11.0 Å in the plane. It repeats 12 Å of amorphous HfO₂ and 12 Å of amorphous SiO₂, with no vacuum. The periodic stack has 12 Å of amorphous HfO₂ and 12 Å of amorphous SiO₂, with two abrupt interfaces and no hydrogen. Both glasses were melted and quenched together, with walls to keep their cations from mixing, on the learned potential NEP89, and then annealed on the learned potential PET-MAD, while a restraint kept the layers from polarising along the normal. This one was chosen from 12 that r²SCAN relaxed, by their energies, gaps, built-in fields and odd coordinations. r²SCAN aged it by keeping whichever of 441 local disturbances lowered it, and relaxed its atoms and its period at a fixed area. It is one model of many possible local structures.", "method": "Plane-wave PAW DFT in our DFT code, with waves that fade out about a cutoff of 510 eV and end at 561, the one k-point (¼, ¼, ¼) and 0.01 eV of Gaussian smearing. The meta-GGA r²SCAN and the screened hybrid HSE06 each relaxed all the atoms, at a fixed lattice. The learned potential PET-MAD, which knows no charge, relaxed 74 starts of the bare defect and 56 with the passivant, and proposed their forms. Rough neutral single points, and then the relaxed states' orbitals, suggested which charges could be stable with the Fermi level between about -0.8 and 6.6 eV on HSE06's scale below. No charge past ±4 was tried, nor past ±2 in a cell that differs from the clean one only by an O atom or an added H. r²SCAN relaxed the likeliest forms, and any that were built by rule, with the charge +2, +1, 0 or −1 when bare and +2, +1 or 0 with the passivant. In each charge that the bare defect or the passivated one held, it also relaxed any new form among the lowest two that another learned potential found from those forms and 32 or more distortions. For the bare and the passivated defect that search had two rounds, whose starts and forms are counted together, repeats included. The second had more and other distortions, and handed up to twice as many forms to r²SCAN. HSE06 relaxed the lowest of them, and further starts. Each charge's lowest state was then solved again with a free spin and a search for lower electronic states. A charge counts only if it stays at the defect, and its periodic images are removed by this study's own solution of Komsa and Pasquarello's model for layered dielectrics. The single points are only of the charges that HSE06 holds. So small a cell can't show a shallow level. A layer's band edges are calculated apart, in the same functional on a k-mesh, and lined up by the potential at its inner atoms. They are the bulk material's, and lack a thin layer's confinement, though a monolayer's are those of the lone sheet. A crystal's have r²SCAN's shift from spin–orbit coupling, which nothing else has, and a glass's lie in the tails of its bands. No energy has vibrations or temperature.", "known_errors": "Against 10 measured activation energies of H₂'s reaction with dangling bonds and of the H's loss, with zero-point terms, HSE06 was 0.35 eV off on average (16% of their size). That missed our marks, but beat predicting no change between like cases. The others' mean misses were: HISS 0.36 eV (17%), r²SCAN 0.39 eV (18%). At the Si and Ge of a channel, its barriers counted from H₂ in the gas were on average 0.33 eV too low (21%), and its energies to free an H atom 0.48 eV too high (18%). Some of the measured barriers count from H₂ dissolved in the oxide, which could move that first error by 0.1 eV (6%) either way. Those are all in Si, SiGe, SiC or SiO₂, and no other material's, passivant's or step's energy was checked. r²SCAN's anharmonic X–H stretches were on average 2.6% from 12 measured ones, some of them on free surfaces. That failed our check, as it did no better between like cases than predicting no change. Against 10 measured levels of dangling bonds at Si and SiC under SiO₂, HSE06 was 0.58 eV off on average (28% of the gap). That failed our check, as it did no better between like cases than predicting no change. On Si its +1/0 levels were on average 0.31 eV too low (28%), and its 0/−1 levels 0.13 eV too high (12%). On SiC those of a C adatom over a second-layer C, which may not be the measured centre, were 2.01 eV too high (62%). Against 46 measured levels of main-group defects in bulk crystals, placed in the middle of such stacks' channels, HSE06 gave a value for 43, and was 0.13 eV off on average (7% of the gap). That missed our marks, but beat predicting no change between like cases. Against 24 measured levels of transition metals placed likewise, HSE06 was 0.18 eV off on average (13% of the gap). That passed our check. Against 9 measured levels in insulators, which are less surely assigned, HSE06 gave a value for 7, and was 0.54 eV off on average (8% of the insulator's calculated gap), mostly too low. That missed our marks, but beat predicting no change between like cases. Against 36 measured valence offsets at insulators, HSE06 was 0.73 eV off on average (36% of their size), mostly too low. That missed our marks, but beat predicting no change between like cases. HSE06's isotropic hyperfine couplings were a median of 22% from 9 measured ones. That missed our marks, but beat predicting no change between like cases. This stack's HSE06 barrier for holes from amorphous HfO₂ into amorphous SiO₂, as a mean over its interfaces, is 0.37 eV (36%) under the median of 2 laboratories' measurements. A 4×4 k-mesh moved r²SCAN's formation energies of seven defects by up to 0.03 eV (about 1%) in a stack on Si that is 12 Å wide, and a Si vacancy's by 0.18 eV (about 5%) in one of 11 Å. The search for forms had one round unless the method says two, and it can miss a lower one, above all in a glass. After one round, a harder search put some charge over 0.1 eV lower in r²SCAN in 18 of 70 random defects, by 0.55 eV on average (19% of those formation energies) and up to 1.3. After two, a third round did so in 8 of 50 others, by 0.47 eV on average (23% of those formation energies) and up to 1.0. A state with fewer than two unpaired electrons had our DFT code's light search for lower electronic states, and its standard one lowered none of 180 such states. In 139 defects, VASP's r²SCAN levels on the same structures differed by 0.02 eV on average (0.8% of the first layer's HSE06 gap). In 73 cases drawn at random, a wider search from another seed found a passivated form over 0.1 eV lower in r²SCAN for 21, by up to 3.44 eV (74% of its binding energy). In 69 cases, VASP's r²SCAN binding energy on the same structures differed by 0.03 eV on average (0.5%).", "notes": ["The lone interstitial: In HSE06's charge −1 it brings the new bond Si140–F226. Charge +1 is lower in part of the gap, with holes in a new bond between two of the stack's anions beside the F.", "Bare: No vacancy was annealed. An ionic glass can close up around an ionised one, so charge +2 may reach lower forms, which would raise its levels. In two bulk cells of amorphous IGZO, anneals gained 0.5 to 0.9 eV, though much of that may have been the glass's own ageing.", "With the passivant: Other charges were tried only in r²SCAN, which gave none that HSE06 took up. This cell can't show a shallow level."], "conventions": "Edges, levels and orbitals count from each functional's own valence edge of amorphous HfO₂, where that layer comes nearest to the bare defect, though a lone interstitial inside that layer counts from the edge at its own place. A built-in field makes that edge vary with depth, which moves any energy that changes the charge. A binding energy is what it takes to remove the passivant, and a reaction energy is negative where passivation gives energy off. An energy at an edge or at mid-gap has the Fermi level there in amorphous HfO₂, and each defect in its lowest held charge. Atoms keep their numbers in the clean stack, added ones follow those, and z runs across the layers. Each near atom is at its periodic image nearest the defect, so a bond may cross the cell's edge. An IAO charge is an atom's charge in our DFT code's intrinsic atomic orbitals.", "band_edges_eV": {"HSE06": {"amorphous HfO₂": {"valence": 0.0, "conduction": 5.55}, "amorphous SiO₂": {"valence": -0.83, "conduction": 6.64}}, "HISS": {"amorphous HfO₂": {"valence": 0.0, "conduction": 6.36}, "amorphous SiO₂": {"valence": -0.94, "conduction": 7.61}}, "TASK": {"amorphous HfO₂": {"valence": 0.0, "conduction": 5.32}, "amorphous SiO₂": {"valence": -0.85, "conduction": 7.65}}, "r²SCAN": {"amorphous HfO₂": {"valence": 0.0, "conduction": 4.44}, "amorphous SiO₂": {"valence": -0.75, "conduction": 5.62}}}, "binding_energy_eV": {"against 2 free F atoms": {"at the valence edge": {"HSE06": 4.31, "HISS": 3.52, "r²SCAN": 6.54}, "at mid-gap": {"HSE06": 9.86, "HISS": 9.88, "r²SCAN": 10.99}}, "against 2 separate atoms of interstitial F, as found at one place 4.8 Å into the amorphous SiO₂": {"at the valence edge, with that as the fluoride ion": {"HSE06": 5.55, "r²SCAN": 5.64}, "at mid-gap, with that as the fluoride ion": {"HSE06": 5.55, "r²SCAN": 5.64}, "at the valence edge, with that in its lowest charge, which in HSE06 is +1": {"r²SCAN": 3.47}}}, "reaction_energy_at_mid-gap_eV": {"exchanging atoms with F₂ molecules": {"HSE06": -8.31, "HISS": -8.58, "r²SCAN": -9.27}, "from 2 HF, giving off H₂": {"HSE06": -2.5, "HISS": -2.5, "r²SCAN": -3.64}}, "effect on the gap of amorphous HfO₂": {"bare, it has a deep level in the gap; with the passivant, it is neutral across the gap": ["HSE06", "HISS", "r²SCAN"]}, "lowest_held_charges_as_the_Fermi_level_rises_through_that_gap": {"passivated": {"HSE06": ["0"], "HISS": ["0"], "r²SCAN": ["0"]}}, "charge_transition_levels_eV": {"bare": {"+2/+1, which are never the lowest together in HSE06": {"HSE06": 3.99, "HISS": 4.53, "TASK": 3.81, "r²SCAN": 3.11}, "+2/0": {"HSE06": 3.16, "HISS": 3.73, "TASK": 2.87, "r²SCAN": 2.38}, "+1/0, which are never the lowest together in HSE06": {"HSE06": 2.33, "HISS": 2.93, "TASK": 1.93, "r²SCAN": 1.65}}, "passivated": "No deep level was found."}, "agreement_of_the_functionals": {"spread_of_the_binding_energy_at_mid-gap": "1.13 eV, or 11% of HSE06's binding energy", "all_give_the_reaction_with_the_elements_one_sign": true, "all_give_one_effect_on_the_gap": true}, "bare_at_mid-gap_in_HSE06": [{"charge": "+2", "net_spin_moment_mu_B": 0, "atoms": [{"atom": "Si131", "bonds_angstrom": {"O61": 1.587, "O83": 1.614, "O76": 1.637, "O209": 1.707}, "bond_angles_degrees": [88.8, 109.0, 111.6, 111.7, 114.9, 119.1], "iao_charge": 1.8, "iao_charge_in_the_clean_stack": 1.78}, {"atom": "Hf19", "bonds_angstrom": {"O100": 1.929, "O43": 1.95, "O47": 2.061, "O198": 2.067, "O209": 2.132}, "iao_charge": 1.58, "iao_charge_in_the_clean_stack": 1.55}, {"atom": "Hf10", "bonds_angstrom": {"O179": 1.916, "O177": 2.047, "O91": 2.052, "O215": 2.063, "O195": 2.161}, "iao_charge": 1.6, "iao_charge_in_the_clean_stack": 1.6}, {"atom": "O220", "bonds_angstrom": {"Hf17": 2.021, "Hf8": 2.079, "Hf25": 2.121}, "bond_angles_degrees": [109.6, 112.6, 122.4], "iao_charge_in_the_clean_stack": -0.79}, {"atom": "Hf11", "bonds_angstrom": {"O181": 1.987, "O84": 2.048, "O194": 2.132, "O163": 2.166, "O204": 2.167, "O65": 2.178}, "iao_charge": 1.6, "iao_charge_in_the_clean_stack": 1.6}, {"atom": "O69", "bonds_angstrom": {"Hf8": 2.096, "Hf20": 2.098, "Hf34": 2.117}, "bond_angles_degrees": [98.2, 103.2, 114.3], "iao_charge": -0.78, "iao_charge_in_the_clean_stack": -0.83}, {"atom": "Hf20", "bonds_angstrom": {"O106": 2.071, "O222": 2.094, "O69": 2.098, "O195": 2.125, "O109": 2.127, "O91": 2.136}, "iao_charge": 1.56, "iao_charge_in_the_clean_stack": 1.57}, {"atom": "O50", "bonds_angstrom": {"Hf40": 2.009, "Hf34": 2.058, "Hf14": 2.277}, "bond_angles_degrees": [92.4, 108.8, 147.5], "iao_charge_in_the_clean_stack": -0.78}], "distances_across_the_defect_angstrom": {"Si131–Hf19": 3.55}, "new_bonds_angstrom": {"Hf14–O50": 2.28, "Hf39–O105": 2.67, "Si131–O209": 1.71}, "broken_bonds_angstrom": {"Hf10–O220": 2.95, "Hf11–O69": 3.14, "Hf20–O50": 2.97, "Hf28–O89": 2.99, "Hf35–O43": 2.98}, "largest_move_of_a_host_atom_angstrom": {"within 5 Å": 1.68, "beyond": 0.57}, "included_correction_for_periodic_images_eV": 0.28}], "passivated_in_HSE06": [{"charge": "0", "net_spin_moment_mu_B": 0, "atoms": [{"atom": "F226", "bonds_angstrom": {"Hf1": 2.119, "Hf36": 2.18}, "bond_angles_degrees": [109.3], "iao_charge": -0.51}, {"atom": "F227", "bonds_angstrom": {"Si131": 1.628, "Hf19": 2.344}, "bond_angles_degrees": [124.0], "iao_charge": -0.49}, {"atom": "Si131", "bonds_angstrom": {"O61": 1.59, "O76": 1.593, "O83": 1.607, "F227": 1.628}, "bond_angles_degrees": [100.7, 107.9, 109.2, 112.0, 112.5, 113.7], "iao_charge": 1.86, "iao_charge_in_the_clean_stack": 1.78}, {"atom": "Hf19", "bonds_angstrom": {"O209": 1.935, "O43": 1.972, "O47": 1.995, "O100": 2.05, "O198": 2.253, "F227": 2.344}, "iao_charge": 1.55, "iao_charge_in_the_clean_stack": 1.55}, {"atom": "Hf10", "bonds_angstrom": {"O179": 1.934, "O195": 2.058, "O177": 2.082, "O210": 2.086, "O91": 2.115, "O220": 2.556}, "iao_charge": 1.6, "iao_charge_in_the_clean_stack": 1.6}, {"atom": "O215", "bonds_angstrom": {"Hf23": 2.023, "Hf1": 2.036, "Hf33": 2.088}, "bond_angles_degrees": [108.3, 112.1, 139.5], "iao_charge": -0.71, "iao_charge_in_the_clean_stack": -0.8}, {"atom": "Hf24", "bonds_angstrom": {"O72": 1.943, "O162": 1.978, "O222": 2.032, "O191": 2.072, "O80": 2.073}, "iao_charge": 1.62, "iao_charge_in_the_clean_stack": 1.61}, {"atom": "O195", "bonds_angstrom": {"Hf10": 2.058, "Hf33": 2.145, "Hf20": 2.148}, "bond_angles_degrees": [105.4, 110.5, 118.6], "iao_charge": -0.8, "iao_charge_in_the_clean_stack": -0.82}], "distances_across_the_defect_angstrom": {"Si131–Hf19": 3.52}, "new_bonds_angstrom": {"Hf1–F226": 2.12, "Hf10–O210": 2.09, "Hf19–F227": 2.34, "Hf23–O215": 2.02, "Hf36–F226": 2.18, "Si131–F227": 1.63}, "broken_bonds_angstrom": {"Hf10–O215": 3.51, "Hf24–O195": 3.03}, "largest_move_of_a_host_atom_angstrom": {"within 5 Å": 1.62, "beyond": 0.54}, "included_correction_for_periodic_images_eV": 0.0, "near_atoms_angstrom": {"Hf19": [0.8, -0.44, -0.87], "O47": [-0.51, 1.06, -0.83], "F227": [-0.82, -1.59, 0.37], "O209": [1.6, -0.5, 0.89], "Si131": [-1.44, -1.06, 1.78], "O76": [-0.27, -0.4, 2.64], "O83": [-2.49, 0.04, 1.26], "O100": [-0.01, -1.65, -2.32], "O43": [1.74, 0.72, -2.16], "Hf23": [-2.6, 1.43, -1.0], "Hf1": [0.29, 2.61, -2.02], "O198": [2.4, -1.96, -1.33], "O193": [-2.77, -0.46, -1.98], "F226": [1.66, 3.2, -0.51], "O215": [-1.72, 2.67, -2.33], "O61": [-2.11, -2.29, 2.52], "O177": [0.12, -4.1, -0.7], "O206": [2.98, 2.52, 2.18], "O210": [-0.18, 4.52, -1.31], "O91": [-2.9, -3.39], "O79": [2.09, 3.29, -3.11], "O44": [1.3, 4.53, 1.84], "O220": [-0.95, -3.88, -3.2], "O191": [4.83, 2.31, -0.46], "Si154": [2.83, 4.1, 2.05], "Hf10": [-1.69, -5.06, -1.06], "Hf36": [1.33, 5.3, -0.02], "O179": [-2.06, 5.36, 0.74], "O162": [3.46, 4.66, 0.62], "Hf33": [-3.11, 3.69, -3.5], "O72": [-4.44, 4.34, 1.03], "O195": [-3.37, 5.11, -1.92], "O80": [4.5, 4.09, -2.27], "Hf20": [-4.54, -4.22, -2.59], "Hf24": [5.17, 4.35, -0.33], "O222": [5.27, -4.69, -0.88]}}], "higher_forms_with_the_passivant": {"charge 0": {"r²SCAN": [{"eV_higher": 0.21, "net_spin_moment_mu_B": 0, "new_bonds_angstrom": {"Hf1–F226": 2.15, "Hf10–O210": 2.32, "Hf19–F226": 2.19, "Hf19–F227": 2.41, "Si131–F227": 1.61}}, {"eV_higher": 0.3, "net_spin_moment_mu_B": 0, "new_bonds_angstrom": {"Hf8–F227": 2.15, "Hf9–O100": 2.09, "Hf14–O50": 2.3, "Hf19–F226": 2.41, "Hf19–F227": 2.12, "Hf25–F227": 2.46, "Hf39–O105": 2.47, "Si131–F226": 1.6}, "broken_bonds_angstrom": {"Hf9–O204": 3.1, "Hf11–O69": 3.22, "Hf20–O50": 3.08, "Hf28–O89": 3.03, "Hf35–O43": 3.05}}, {"eV_higher": 0.63, "net_spin_moment_mu_B": 0, "new_bonds_angstrom": {"Hf1–F226": 2.4, "Hf8–F227": 2.2, "Hf9–O100": 2.29, "Hf14–O50": 2.3, "Hf19–F226": 2.06, "Hf19–F227": 2.08, "Hf39–O105": 2.64, "Si131–O209": 1.7}, "broken_bonds_angstrom": {"Hf9–O204": 3.03, "Hf11–O69": 3.07, "Hf20–O50": 3.01, "Hf28–O89": 2.95}}, {"eV_higher": 0.66, "net_spin_moment_mu_B": 0, "new_bonds_angstrom": {"Hf8–F227": 2.22, "Hf9–O100": 2.25, "Hf14–O50": 2.28, "Hf19–F227": 2.05, "Hf39–O105": 2.44, "Si131–F226": 1.59}, "broken_bonds_angstrom": {"Hf9–O204": 3.07, "Hf11–O69": 3.12, "Hf20–O50": 3.04, "Hf28–O89": 3.09, "Hf35–O43": 2.96}}]}}, "charges_tried_and_not_held_with_the_passivant": {"r²SCAN": {"+2": "the charge or a change of bonds went elsewhere in the stack", "+1": "a hole lay in the stack's own filled states, wholly or in part"}}, "run_times": ["r²SCAN relaxation in our DFT code, 58 runs (224 to 226 atoms): 96 to 1,370 s each on 16 vCPUs (AMD EPYC, AMD EPYC 9755, AMD EPYC 9R45, Intel Xeon).", "search of the defect's forms with the learned potential PET-MAD, 6 runs (224 to 226 atoms): 222 to 383 s each on 16 vCPUs (AMD EPYC, Intel Xeon).", "r²SCAN single point with a search for lower states in our DFT code, 9 runs (224 to 226 atoms): 202 to 510 s each on 16 vCPUs (AMD EPYC, Intel Xeon).", "r²SCAN rough single points on the proposed forms in our DFT code, 9 runs (224 to 226 atoms): 49 to 281 s each on 16 vCPUs (AMD EPYC, AMD EPYC 9755, Intel Xeon 6975P-C).", "relaxations with a learned potential, and not DFT, 14 runs (224 to 226 atoms): 7 to 20 s each on one shared H100.", "HSE06 relaxation in our DFT code, 8 runs (224 to 226 atoms): 378 to 1,283 s each on 16 vCPUs (AMD EPYC, Intel Xeon).", "HSE06 single point with a search for lower states in our DFT code, 3 runs (225 to 226 atoms): 48 to 57 s each on one H200.", "HSE06 relaxation in our DFT code (224 atoms): 945 s on 32 vCPUs (AMD EPYC).", "HSE06 relaxation in our DFT code, 2 runs (224 to 226 atoms): 73 to 88 s each on one H200.", "HSE06 single point with a search for lower states in our DFT code, 4 runs (224 to 226 atoms): 896 to 2,341 s each on 32 vCPUs (AMD EPYC, Intel Xeon).", "HISS single point with a search for lower states in our DFT code, 4 runs (224 to 225 atoms): 58 to 81 s each on one H200.", "TASK single point with a search for lower states in our DFT code, 4 runs (224 to 225 atoms): 191 to 430 s each on 16 vCPUs (AMD EPYC).", "HISS single point with a search for lower states in our DFT code (226 atoms): 65 s on one H100.", "HSE06 single point with a search for lower states in our DFT code (226 atoms): 73 s on one H100."]}